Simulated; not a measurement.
{"formula": "Ba3MgSb2O9", "space_group": "P6_3/mmc", "property": "point defect", "of": {"defect": "N on O's site", "site": ["O", "6h", 0.5185, 0.037, 0.25]}, "method": {"name": "DD-RSH-CAM supercell at one k-point, with the atoms held where r²SCAN left them after a search in PBEsol, and corrected for its size", "program": "Our DFT code for the hybrid's energies, with VASP 6.6.1 for the search and the defect's orbitals, our DFT code for the band gap and the permittivities, and pydefect 0.10.1 for the correction", "known_error": "Four deep acceptors' levels were 0.4 to 1.2 eV deeper than measured. Those checks against measurement, and any on this hybrid's levels in the notes, took its energies from VASP, and weren't repeated with our DFT code's, which are used here."}, "notes": ["Only the nearest neighbours are listed, so longer bonds may be left out.", "In our tests on nine oxides of Zn, Cd or main-group metals, DD-RSH-CAM's gap was always wider than the measured one, by 0.7 eV on average. So this gap may be too wide, and levels may lie nearer one edge or both than is given.", "The remaining notes are on the crystal's structure and ground state.", "The gap in r²SCAN is typically 20 to 30% too narrow, by our tests."], "caution": "Some of these results are doubtful; see the notes after them.", "values": {"host_band_gap_eV": 6.45, "stable_charges": [1, 0, -1], "transition_levels": [{"charges": "+1/0", "above_valence_band_eV": null, "below_conduction_band_eV": null}, {"charges": "0/-1", "above_valence_band_eV": 3.32, "below_conduction_band_eV": 3.13}]}, "structure": {"cell": {"a": 5.859, "c": 14.459}, "sites": [["Ba", "2b", 0, 0, 0.25], ["Ba", "4f", "1/3", "2/3", 0.0891], ["Mg", "2a", 0, 0, 0], ["Sb", "4f", "1/3", "2/3", 0.6512], ["O", "6h", 0.5185, 0.037, 0.25], ["O", "12k", 0.1692, 0.3384, 0.5837]], "relaxed_in": "r²SCAN", "starting_structure": "a measured one from the Crystallography Open Database"}, "ground_state": {"method": "r²SCAN", "program": "our DFT code", "energy_above_hull_meV_per_atom": 0, "magnetic_order": "none"}, "notes_on_the_results": {"notes": ["Charges from +1 to −1 were calculated, in a supercell of 90 atoms whose images lie 10.1 Å apart. There, at one mean-value k-point, away from Γ, VASP relaxed ten defect structures with PBEsol, and then, with r²SCAN, the best at each charge that the defect held. A relaxation stops, often at its first step in the second functional, once it is predicted to gain under 4 meV more in the first or 8 meV in the second, and that gain is counted. One that runs out of steps may have up to 50 meV left. The size correction (after Kumagai and Oba) uses a static permittivity of 16 to 20 by axis. Of two sites it is on the one that is lowest at a charge of −1, by 0.58 eV in PBEsol. Its other charges were started only there, and on another site its levels may differ.", "VASP then ran DD-RSH-CAM on three of the defect's structures and on the perfect cell, with the atoms held. Those are the states that were stable in r²SCAN or might become so, and the hybrid hasn't tested any other charge. The valence-band top is the perfect cell's highest level, moved by r²SCAN's step from its k-point to the true top, and the gap of 6.5 eV is DD-RSH-CAM's by our DFT code. These values leave out spin–orbit coupling, which hardly changes the ground state's gap. DD-RSH-CAM's share of exact exchange falls from 100% at short range to 27% at long range, which is the inverse of the crystal's electronic permittivity, and is half way between at 0.3 Å. Our DFT code then ran each of VASP's DD-RSH-CAM supercells again, with its own PAW files, starting from VASP's spins, and sought no other spin. The hybrid's energies and forces, the potentials for its size corrections and the perfect cell's levels are all our DFT code's. VASP's runs give only the shapes and heights of the defect's orbitals, which decide whether a state counts, and the atoms' shares of the spin.", "As the Fermi level rises through the gap, the defect's charge goes from +1 to 0, then −1. (0/−1) lies 3.32 eV above the valence-band top and 3.13 eV below the conduction-band bottom.", "At a charge of −1, it has 2 Sb at 2.05 Å and 4 Ba at 2.90 Å, where O had 2 Sb at 2.07 Å and 4 Ba at 2.94 to 2.99 Å. At a charge of 0, with one unpaired electron and 81% of the atoms' spin on one N, it has 2 Sb at 2.12 Å and 4 Ba at 2.97 to 3.01 Å, where O had 2 Sb at 2.07 Å and 4 Ba at 2.94 to 2.99 Å. At a charge of +1, it has 1 O at 1.69 Å, 2 Sb at 2.06 Å and 1 Ba at 2.67 Å, where O had 2 Sb at 2.07 Å and 4 Ba at 2.94 to 2.99 Å (of which 3 Ba are now 3.29 to 3.60 Å away), and lies 0.6 Å off the site.", "At a charge of +1, DD-RSH-CAM leaves a force of 0.9 eV/Å, net of any in the perfect cell, on an atom, so that state might gain up to some tenths of an eV by relaxing.", "With two or more holes, this defect may have a lower structure than the search found, since the atoms around it can then bond or move in more ways than were tried. So the values that this is likeliest to change aren't given, and the others are for the structures that were found."]}, "run_times": {"this_property": ["Our DFT code, r²SCAN DFPT permittivity and Born charges with their ground state (30 atoms, 32 k-points, further k-points of its own for the field's response): 28 s on 16 vCPUs (AMD EPYC).", "Our DFT code, RPA@r²SCAN dielectric matrix at one q-point with its ground state (30 atoms, 4 k-points, 1,793 empty bands, 150 eV screening cutoff): 85 s on 16 vCPUs (AMD EPYC).", "Our DFT code, DD-RSH-CAM single point (30 atoms, 32 k-points): 2.3 min on 16 vCPUs (AMD EPYC).", "Our DFT code, DD-RSH-CAM's screened stand-in single point with band energies (30 atoms, 32 k-points, bands at 1 k-point): 2.7 min on 16 vCPUs (AMD EPYC).", "Our DFT code, HSE06 single point with band energies (30 atoms, 32 k-points, bands at 1 k-point): 1.9 min on 16 vCPUs (AMD EPYC).", "Our DFT code, r²SCAN single point with band energies (30 atoms, 50 k-points, bands at 4 k-points): 24 s on 4 vCPUs (AMD EPYC).", "Our DFT code, r²SCAN DFPT Γ-point phonons, permittivity and Born charges with their ground state (30 atoms, 32 k-points, further k-points of its own for the field's response): 2.5 min on 16 vCPUs (Intel Xeon).", "pydefect, finite-size charge corrections, 13 runs: 2 to 3 s each on 4 vCPUs, summing to 35 s.", "Our DFT code, DD-RSH-CAM single point of a supercell, 4 runs (90 atoms, 1 k-point): from 5.6 min to 20 min on 4 vCPUs (Intel Xeon), summing to 44 min.", "Its runs, timed or not, include those on the perfect crystal, and the semilocal search for the defect's structures."]}}